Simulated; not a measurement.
{"formula": "SrCaAu2Zn2", "space_group": "P-3m1", "property": "Mössbauer parameters", "of": {"nucleus": "197Au"}, "method": {"name": "r²SCAN", "program": "dft", "known_error": "Those of linear gold(I) were 11 to 38% too small, and those of square-planar gold(III) up to 1.9 mm/s off, most of all where the measured one is near zero."}, "notes": ["Spin–orbit coupling is left out, which can move the gradients at and beside Au. In our tests it moved some heavy elements' by next to nothing, and Bi's in Bi₂Se₃ by over half.", "The line was fitted to shifts from −1.47 to +2.45 mm/s, so one outside that range may be further off."], "structure": {"cell": {"a": 4.512, "c": 7.964}, "sites": [["Sr", "1a", 0, 0, 0], ["Ca", "1b", 0, 0, 0.5], ["Au", "2d", "1/3", "2/3", 0.2745], ["Zn", "2d", "1/3", "2/3", 0.7241]], "relaxed_in": "r²SCAN", "starting_structure": "a calculated one from the Alexandria database"}, "values": {"sites": {"Au": {"isomer_shift_mm_per_s": null, "quadrupole_splitting_mm_per_s": 2.53, "Vzz_1e21_V_per_m2": 23.8, "asymmetry": 0, "Vzz_axis": "along c"}}}, "ground_state": {"method": "r²SCAN", "program": "dft", "energy_above_hull_meV_per_atom": 9, "magnetic_order": "none"}, "notes_on_the_results": {"notes": ["The parameters are for atoms at rest. Velocities are for the γ ray of 77.3 keV. The splitting has the sign of eQVzz, for the ground level's tabulated quadrupole moment Q of +547 mb (Stone, IAEA, INDC(NDS)-0833, 2021).", "At Au the isomer shift comes out as +5.73 mm/s.", "By Löwdin's projections in the DFT code, Au's d orbitals hold 9.73 electrons, and dxy + dx²−y² − (dxz + dyz)/2 − dz² is −0.02, with z along the axis of Vzz. These counts move charge from anions to cations, so they compare only between sites with like neighbours, and to about 0.03 electron. A positive imbalance makes Vzz more positive, but uneven p orbitals, which aren't counted, often outweigh it.", "The isomer shift is against a source in Pt, from the density at the nucleus by a straight line that is fitted to the measured shifts of 12 sites. It misses those by nearly a fifth of their range, so the shift isn't given as a value."]}, "run_times": {"this_property": ["r²SCAN single point with electric field gradients (6 atoms, 3,564 k-points): 1.8 min on 4 vCPUs (Intel Xeon).", "r²SCAN single point with electric field gradients on a coarser k-mesh as a check (6 atoms, 1,536 k-points): 20 s on 4 vCPUs (Intel Xeon).", "r²SCAN single point (6 atoms, 847 k-points): 21 s on 4 vCPUs (AMD EPYC).", "Together these used 9.9 vCPU-minutes."]}}